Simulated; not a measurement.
{"formula": "Ag2BeSnS4", "space_group": "I-42m", "property": "infrared spectrum", "method": {"name": "r²SCAN, from the harmonic vibrations at Γ and the Born charges", "program": "dft", "known_error": "In our tests of r²SCAN on 200 measured infrared and Raman lines of 41 crystals, half of the frequencies were within 1.6% and nine in ten within 7%, soft ones worst, but no intensity was compared with a measurement."}, "notes": ["By symmetry, the optical modes are 2A1 + 2B1, seen in Raman spectra alone; 4B2 + 6E, seen in both Raman and infrared spectra; and A2, seen in neither.", "Only a few kinds of bond are examined in naming a mode's motion, so it may also stretch others.", "The lines are at their harmonic, transverse frequencies. Stability away from Γ wasn't calculated. Intensities are areas, averaged over directions and for a mole of the formula as it's written. A relative one has the largest as 100, and is null where symmetry forbids the line. Brackets give the direction of the field that is absorbed. Only the main shares of the kinetic energy are given.", "The values leave out spin–orbit coupling.", "The remaining notes are on the crystal's structure and ground state.", "r²SCAN puts Cu's and Ag's filled d levels too high, so such a compound's gap is typically 0.6 to 1.1 eV too narrow, and can close."], "values": {"infrared_active_lines": 10, "strongest_line_cm-1": 447, "its_intensity_km_per_mol": 1247, "total_intensity_km_per_mol": 2677, "highest_polar_longitudinal_frequency_cm-1": 557, "lines": [{"frequency_cm-1": 50, "symmetry": "E (⊥ c)", "relative_intensity": 0, "raman_active": true, "kinetic_energy": "Ag 63%, Sn 27%"}, {"frequency_cm-1": 54, "symmetry": "E (⊥ c)", "relative_intensity": 0, "raman_active": true, "kinetic_energy": "Ag 79%"}, {"frequency_cm-1": 67, "symmetry": "B1", "relative_intensity": null, "raman_active": true, "kinetic_energy": "Ag 90%"}, {"frequency_cm-1": 118, "symmetry": "B2 (∥ c)", "relative_intensity": 0, "raman_active": true, "kinetic_energy": "Sn 57%, Ag 25%"}, {"frequency_cm-1": 179, "symmetry": "E (⊥ c)", "relative_intensity": 27, "raman_active": true, "kinetic_energy": "S 78%", "motion": "stretches Ag–S"}, {"frequency_cm-1": 186, "symmetry": "B2 (∥ c)", "relative_intensity": 8, "raman_active": true, "kinetic_energy": "S 60%, Ag 29%", "motion": "stretches Ag–S"}, {"frequency_cm-1": 237, "symmetry": "A2", "relative_intensity": null, "raman_active": false, "kinetic_energy": "S 100%", "motion": "turns BeS₄ groups"}, {"frequency_cm-1": 241, "symmetry": "E (⊥ c)", "relative_intensity": 0, "raman_active": true, "kinetic_energy": "S 87%", "motion": "bends BeS₄ groups"}, {"frequency_cm-1": 286, "symmetry": "B1", "relative_intensity": null, "raman_active": true, "kinetic_energy": "S 90%", "motion": "bends BeS₄ groups"}, {"frequency_cm-1": 311, "symmetry": "A1", "relative_intensity": null, "raman_active": true, "kinetic_energy": "S 100%", "motion": "stretches Be–S symmetrically"}, {"frequency_cm-1": 322, "symmetry": "E (⊥ c)", "relative_intensity": 36, "raman_active": true, "kinetic_energy": "S 79%, Sn 21%", "motion": "turns BeS₄ groups"}, {"frequency_cm-1": 327, "symmetry": "A1", "relative_intensity": null, "raman_active": true, "kinetic_energy": "S 100%", "motion": "bends BeS₄ groups"}, {"frequency_cm-1": 336, "symmetry": "B2 (∥ c)", "relative_intensity": 10, "raman_active": true, "kinetic_energy": "S 84%, Sn 15%", "motion": "bends BeS₄ groups"}, {"frequency_cm-1": 447, "symmetry": "E (⊥ c)", "relative_intensity": 100, "raman_active": true, "kinetic_energy": "Be 90%", "motion": "stretches Be–S antisymmetrically"}, {"frequency_cm-1": 540, "symmetry": "B2 (∥ c)", "relative_intensity": 32, "raman_active": true, "kinetic_energy": "Be 83%", "motion": "stretches Be–S antisymmetrically"}]}, "structure": {"cell": {"a": 5.25, "c": 12.269}, "sites": [["Ag", "4d", 0, 0.5, 0.25], ["Be", "2a", 0, 0, 0], ["Sn", "2b", 0, 0, 0.5], ["S", "8i", 0.2258, 0.2258, 0.108]], "relaxed_in": "r²SCAN", "starting_structure": "a calculated one, made by putting other elements into a structure from the Materials Project or the Crystallography Open Database and relaxing it with the learned potential PET-OMat"}, "ground_state": {"method": "r²SCAN", "program": "dft", "energy_above_hull_meV_per_atom": 36, "magnetic_order": "none"}, "notes_on_the_results": {"notes": ["The Born charges, as means over directions and each element's atoms, are 1.07 for Ag, 1.80 for Be, 3.23 for Sn and −1.79 for S. A line's dipole needn't follow from the mean Born charges, since their principal values run from 1.35 to 2.02 for Be and from −2.49 to −1.24 for S."]}, "run_times": {"this_property": ["r²SCAN DFPT Γ-point phonons, permittivity and Born charges with their ground state (8 atoms, 243 k-points, further k-points of its own for the field's response): 3.4 min on 4 vCPUs (Intel Xeon 6975P-C)."]}}